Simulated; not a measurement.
{"formula": "ZnIn2Se4", "space_group": "I-4", "property": "quasiparticle band gap", "method": {"name": "G₀W₀ from r²SCAN, without phonons or spin–orbit coupling, but for the values that name the coupling", "program": "dft", "known_error": "In our tests on 16 semiconductors with heavy atoms, none an oxide, G₀W₀ from r²SCAN missed the measured band gap by 0.2 eV on average without spin–orbit coupling, and by 0.13 with it."}, "notes": ["For the gap with spin–orbit coupling, each band edge is moved as the coupling moves it in r²SCAN.", "The DFT code gives the quasiparticle levels, and our own scripts extrapolate them in plane waves and k-points and interpolate them onto a denser mesh of k-points."], "structure": {"cell": {"a": 5.702, "c": 11.535}, "sites": [["Zn", "2a", 0, 0, 0], ["In", "2b", 0, 0, 0.5], ["In", "2c", 0, 0.5, 0.25], ["Se", "8g", 0.2153, 0.2635, 0.8685]], "relaxed_in": "r²SCAN+rVV10", "starting_structure": "a measured one from the Crystallography Open Database"}, "values": {"band_gap_eV": 2.22, "gap_type": "direct", "valence_top_at": "Γ", "conduction_bottom_at": "Γ", "least_direct_gap_eV": 2.22, "numerical_error_eV": 0.06, "quasiparticle_weight_at_valence_top": 0.77, "quasiparticle_weight_at_conduction_bottom": 0.8, "gap_between_the_same_states_in_r²SCAN_eV": 1.51, "gap_between_the_same_states_with_bare_exchange_eV": 7.2, "band_gap_with_spin_orbit_eV": 2.09, "least_direct_gap_with_spin_orbit_eV": 2.09}, "measured": ["The measured band gap is 1.82 eV, at an unstated temperature, taken here to be of the form with space group I-4 (quoted by Kim et al., Scientific Data, 2020).", "A measured gap includes the effects of vibrations and of spin–orbit coupling, which usually narrow it, and an optical one is lower again by the exciton's binding. Where the gap is indirect, a value that isn't said to be direct or indirect may be the lowest direct gap.", "Measured: band gap 1.74 eV (thiogallate, 300 K, indirect, optical).", "Measured: band gap 1.82 eV (defect chalcopyrite, 298 K).", "Measured: smallest direct gap 1.82 eV (thiogallate, 300 K, optical)."], "ground_state": {"method": "r²SCAN+rVV10", "program": "dft", "energy_above_hull_meV_per_atom": 0, "band_gap_eV": 1.47, "magnetic_order": "none"}, "notes_on_the_results": {"notes": ["G₀W₀ starts from r²SCAN without rVV10, whose gap on this structure is 1.51 eV.", "On 75 k-points, with the screening and the empty bands cut off at 100 eV, G₀W₀'s gap is an unconverged 2.16 eV. Extrapolating the mesh, from 32 and 75 points, changes that by +0.02 eV. Extrapolating the basis, by runs with harder PAW files and cutoffs of up to 260 eV on a coarser mesh, and by a remainder that is fitted to higher cutoffs in small cells, changes it by +0.03 eV. The numerical error is about ±0.06 eV, mostly from the basis."]}, "run_times": {"this_property": ["G₀W₀@r²SCAN quasiparticle energies with their ground state, 4 runs (7 atoms): from 8 s (4 k-points, 477 bands, 100 eV screening cutoff) to 30 s (32 k-points, 477 bands, 100 eV screening cutoff) on 4 vCPUs (AMD EPYC), summing to 69 s.", "G₀W₀@r²SCAN quasiparticle energies with their ground state, 2 runs (7 atoms): 21 s (4 k-points, 1,848 bands, 260 eV screening cutoff) and 25 s (75 k-points, 477 bands, 100 eV screening cutoff) on 16 vCPUs (AMD EPYC).", "r²SCAN+rVV10 single point with band energies (7 atoms, 4×4×4 k-mesh, bands at 12 k-points): 8 s on 4 vCPUs (AMD EPYC).", "r²SCAN single point, 2 runs (7 atoms): 9 s (4×4×4 k-mesh) and 14 s (200 k-points) on 4 vCPUs (AMD EPYC).", "r²SCAN single point with band energies, 2 runs (7 atoms, 4×4×4 k-mesh): 9 s (bands at 3 k-points) and 18 s (bands at 62 k-points) on 4 vCPUs (AMD EPYC).", "r²SCAN+SOC single point with band energies (7 atoms, 4×4×4 k-mesh, with a search for the band edges over many further k-points): 8 s on 16 vCPUs (AMD EPYC).", "Together these used 23 vCPU-minutes."]}}